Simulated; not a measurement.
{"defect": "interstitial H", "place": "0.0 Å into the amorphous SiO₂ from interface 2, the N face, (000-1), of Al₀.₂₅Ga₀.₇₅N under SiO₂", "stack": "SiO₂ on the polar faces of Al₀.₂₅Ga₀.₇₅N", "series": ["interstitial H in a stack of SiO₂ on the polar faces of Al₀.₂₅Ga₀.₇₅N, by its depth at interface 2, the N face, (000-1), of Al₀.₂₅Ga₀.₇₅N under SiO₂"], "model": "The clean cell has 266 atoms and is 11.5 × 11.5 Å in the plane. It repeats 12 Å of Al₀.₂₅Ga₀.₇₅N and 13 Å of amorphous SiO₂, with no vacuum. In the plane the Al₀.₂₅Ga₀.₇₅N has r²SCAN's lattice constant of GaN (a = 3.184 Å). About a quarter of each plane's cations are Al, at random, but its band edges are an ordered alloy's. The film is one small, fully bonded network of about 2.3 g/cm³, which stands in for the glass. Interface 1 has nine Ga–O and three Al–O bonds to the film. Interface 2 has seven N–Si and four N–Ga bonds to the film, with four Ga atoms in the film beside it. Both faces' bonding was chosen by counting electrons, to fill every bond and to offset the crystal's polarisation. The cell has one threefold Al atom and three threefold O atoms. The cell began with the bonds of a model of SiO₂ on the polar faces of GaN. That is one of 48 networks that were annealed by switching bonds under a model of springs, with six H atoms on chosen sorts of site. The learned potential PET-MAD relaxed the lowest, and r²SCAN chose among eight for a low energy, a clean gap, a small field in the channel and a usual density. The cell was aged until 47 anneals and pushes with PET-MAD proposed nothing that r²SCAN put 0.01 eV lower. r²SCAN then relaxed its atoms and its period. A real interface has many local structures, and this is only one.", "method": "Plane-wave PAW DFT in our DFT code, with waves that fade out about a cutoff of 510 eV and end at 561, the one k-point (¼, ¼, ¼) and 0.01 eV of Gaussian smearing. The meta-GGA r²SCAN and the screened hybrid HSE06 each relaxed all the atoms, at a fixed lattice. The learned potential PET-MAD, which knows no charge, relaxed 116 starts near this site and proposed 32 forms. Rough neutral single points, and then the relaxed states' orbitals, suggested which charges could be stable with the Fermi level between about -0.9 and 5.3 eV on HSE06's scale below. No charge past ±4 was tried, nor past ±2 in a cell that differs from the clean one only by an O atom or an added H. r²SCAN relaxed the likeliest forms, and some that were built by rule, with the charge +1, 0 or −1. In each charge that it held, it also relaxed any new form among the lowest two that another learned potential found from those forms and 32 or more distortions. That search had two rounds, whose starts and forms are counted together, repeats included. The second had more and other distortions, and handed up to twice as many forms to r²SCAN. HSE06 relaxed the lowest of them and further starts, with the charge +1, 0 or −1. Each charge's lowest state was then solved again, in every functional, with a free spin and a search for lower electronic states. A charge counts only if it stays at the defect. Its periodic images are removed by this study's own solution of Komsa and Pasquarello's model, with a Gaussian charge and a fitted dipole between layers of calculated permittivity, lined up at the far atoms. As a check, HSE06 relaxed each state again in a cell of twice the area, without that search. A layer's band edges are calculated apart, in the same functional on a k-mesh, and lined up by the potential at its inner atoms. They are the bulk material's, and lack a thin layer's confinement, though a monolayer's are those of the lone sheet. A crystal's have r²SCAN's shift from spin–orbit coupling, which nothing else has, and a glass's lie in the tails of its bands. No energy has vibrations or temperature.", "known_errors": "Against 10 measured levels of dangling bonds at Si and SiC under SiO₂, HSE06 was 0.58 eV off on average (28% of the gap). That failed our check, as it did no better between like cases than predicting no change. On Si its +1/0 levels were on average 0.31 eV too low (28%), and its 0/−1 levels 0.13 eV too high (12%). On SiC those of a C adatom over a second-layer C, which may not be the measured centre, were 2.01 eV too high (62%). On the hollow site, which was tried afterwards, its +1/0 level was 0.43 eV too low (13%), and its 0/−1 level 0.92 eV too high (28%). Against 46 measured levels of main-group defects in bulk crystals, placed in the middle of such stacks' channels, HSE06 gave a value for 43, and was 0.13 eV off on average (7% of the gap). That missed our marks, but beat predicting no change between like cases. Against 24 measured levels of transition metals placed likewise, HSE06 was 0.18 eV off on average (13% of the gap). That passed our check. Against 9 measured levels in insulators, which are less surely assigned, HSE06 gave a value for 7, and was 0.54 eV off on average (8% of the insulator's calculated gap), mostly too low. That missed our marks, but beat predicting no change between like cases. Against 36 measured valence offsets at insulators, HSE06 was 0.73 eV off on average (36% of their size), mostly too low. That missed our marks, but beat predicting no change between like cases. HSE06's isotropic hyperfine couplings were a median of 22% from 9 measured ones. That missed our marks, but beat predicting no change between like cases. This stack's HSE06 barrier for holes from Al₀.₂₅Ga₀.₇₅N into amorphous SiO₂, at its (0001) face, is 2.27 eV (70%) under one laboratory's measurement. A 4×4 k-mesh moved r²SCAN's formation energies of seven defects by up to 0.03 eV (about 1%) in a stack on Si that is 12 Å wide, and a Si vacancy's by 0.18 eV (about 5%) in one of 11 Å. The search for forms had one round unless the method says two, and it can miss a lower one, above all in a glass. After one round, a harder search put some charge over 0.1 eV lower in r²SCAN in 18 of 70 random defects, by 0.55 eV on average (19% of those formation energies) and up to 1.3. After two, a third round did so in 8 of 50 others, by 0.47 eV on average (23% of those formation energies) and up to 1.0. A state with fewer than two unpaired electrons had our DFT code's light search for lower electronic states, and its standard one lowered none of 180 such states. In 139 defects, VASP's r²SCAN levels on the same structures differed by 0.02 eV on average (0.8% of the first layer's HSE06 gap).", "notes": ["In HSE06's charge 0 and −1 the H is no atom or hydride, but still a proton on an anion, and each electron beyond charge +1 lies on the stack's own atoms beside it.", "The defect may have further levels in its own layer's wider gap, since a charge whose orbital lies in the bands of Al₀.₂₅Ga₀.₇₅N can't be kept on it here.", "In charge +1 it lies 2.6 Å into the amorphous SiO₂ from interface 2, the N face, (000-1), of Al₀.₂₅Ga₀.₇₅N under SiO₂."], "conventions": "Edges, levels and orbitals count from each functional's own valence edge of Al₀.₂₅Ga₀.₇₅N, where that layer comes nearest to the defect. A formation energy has the Fermi level there, and exchanges atoms with H₂ molecules. Atoms keep their numbers in the clean stack. The near atoms' places count from the defect's centre, with z across the layers. Each is at its periodic image nearest that, so a bond may cross the cell's edge. An IAO charge is an atom's charge in our DFT code's intrinsic atomic orbitals. A distortion includes any shift of whole layers against each other, which so small a cell can exaggerate.", "band_edges_eV": {"HSE06": {"Al₀.₂₅Ga₀.₇₅N": {"valence": 0.0, "conduction": 3.72}, "amorphous SiO₂": {"valence": -0.87, "conduction": 6.61}}, "HISS": {"Al₀.₂₅Ga₀.₇₅N": {"valence": 0.0, "conduction": 4.6}, "amorphous SiO₂": {"valence": -1.07, "conduction": 7.47}}, "TASK": {"Al₀.₂₅Ga₀.₇₅N": {"valence": 0.0, "conduction": 3.68}, "amorphous SiO₂": {"valence": -0.7, "conduction": 7.8}}, "r²SCAN": {"Al₀.₂₅Ga₀.₇₅N": {"valence": 0.0, "conduction": 2.9}, "amorphous SiO₂": {"valence": -0.57, "conduction": 5.79}}, "G₀W₀ from HSE06, in the bulk crystal, on HSE06's scale, with no like correction to the defect's levels": {"known_error": "G₀W₀'s edges aren't shown to be better than the hybrids'. It has no vertex terms or vibrations, its gap of Si is 1.41 eV, or 26% over the 1.12 measured at room temperature, and a start from r²SCAN made seven crystals' gaps 6 to 15% narrower.", "Al₀.₂₅Ga₀.₇₅N": {"valence": -0.83, "conduction": 3.65}}}, "lowest held charges as the Fermi level rises through the gap of Al₀.₂₅Ga₀.₇₅N": {"HSE06": ["+1", "−1"], "HISS": ["+1", "−1"], "TASK": ["+1", "0", "−1"], "r²SCAN": ["+1", "−1"]}, "charge_transition_levels": [{"charges": "+1/0", "eV": {"HSE06": 3.2, "HISS": 3.58, "TASK": 2.68, "r²SCAN": 2.5}, "against Al₀.₂₅Ga₀.₇₅N": {"in the gap": ["HSE06", "HISS", "TASK", "r²SCAN"]}, "in_HSE06": {"both_charges_can_be_the_lowest": false, "mass_weighted_distortion_angstrom_root_u": 11.9, "note": "The two charges differ in their bonds, so the distortion and any relaxation energy include that rebonding, which may have a barrier.", "from the edges of Al₀.₂₅Ga₀.₇₅N, eV": {"over_valence": 3.2, "under_conduction": 0.52}, "from the edges of amorphous SiO₂, eV": {"over_valence": 4.07, "under_conduction": 3.41}, "at the fixed atoms of charge 0": {"vertical_level_eV": 1.5, "relaxation_energy_eV": 1.7}, "eV in a cell of twice the area": 3.17}}, {"charges": "+1/−1", "eV": {"HSE06": 3.11, "HISS": 3.57, "TASK": 2.83, "r²SCAN": 2.49}, "against Al₀.₂₅Ga₀.₇₅N": {"in the gap": ["HSE06", "HISS", "TASK", "r²SCAN"]}, "in_HSE06": {"both_charges_can_be_the_lowest": true, "mass_weighted_distortion_angstrom_root_u": 16.6, "note": "The two charges differ in their bonds, so the distortion and any relaxation energy include that rebonding, which may have a barrier.", "from the edges of Al₀.₂₅Ga₀.₇₅N, eV": {"over_valence": 3.11, "under_conduction": 0.61}, "from the edges of amorphous SiO₂, eV": {"over_valence": 3.97, "under_conduction": 3.5}, "eV in a cell of twice the area": 3.1}}, {"charges": "0/−1", "eV": {"HSE06": 3.01, "HISS": 3.56, "TASK": 2.98, "r²SCAN": 2.48}, "against Al₀.₂₅Ga₀.₇₅N": {"in the gap": ["HSE06", "HISS", "TASK", "r²SCAN"]}, "in_HSE06": {"both_charges_can_be_the_lowest": false, "mass_weighted_distortion_angstrom_root_u": 7.7, "note": "The two charges differ in their bonds, so the distortion and any relaxation energy include that rebonding, which may have a barrier.", "from the edges of Al₀.₂₅Ga₀.₇₅N, eV": {"over_valence": 3.01, "under_conduction": 0.71}, "from the edges of amorphous SiO₂, eV": {"over_valence": 3.88, "under_conduction": 3.59}, "at the fixed atoms of charge −1": {"vertical_level_eV": 1.86, "relaxation_energy_eV": 1.16}, "eV in a cell of twice the area": 3.03}}], "U = E(q+1) + E(q−1) − 2E(q), in eV, by q": {"0": {"HSE06": -0.19, "HISS": -0.02, "TASK": 0.3, "r²SCAN": -0.03}}, "charge_states": [{"charge": "+1", "formation_energy_eV": {"HSE06": -2.46, "HISS": -2.87, "r²SCAN": -1.8}, "in_HSE06": {"net_spin_moment_mu_B": 0, "atoms": [{"atom": "H267", "bonds_angstrom": {"O172": 0.968}, "iao_charge": 0.44}], "new_bonds_angstrom": {"O172–H267": 0.97}, "largest_move_of_a_host_atom_angstrom": {"within 5 Å": 0.25, "beyond": 0.05}, "included_correction_for_periodic_images_eV": 0.14, "near_atoms_angstrom": {"N8": [0.0, -0.16, 0.75], "Ga169": [-0.24, -0.76, -1.1], "Al23": [-1.24, 1.13, 1.42], "Ga26": [1.78, 0.39, 1.32], "O251": [0.31, 1.82, -1.46], "O172": [1.65, -0.47, -1.68], "Ga20": [-0.35, -1.88, 1.57], "O170": [-1.84, -0.26, -1.68], "N11": [-0.83, 2.88, 0.74], "H267": [1.73, -0.15, -2.6], "H176": [-2.07, -2.34, 0.0], "N5": [-2.96, 0.67, 0.76], "Si206": [-0.96, 2.8, -1.03], "N13": [2.24, 2.16, 0.54], "Si209": [-2.95, 0.66, -1.03], "Si192": [1.83, 2.41, -1.18], "H173": [0.92, -3.2, -0.1]}}, "change of HSE06's formation energy in a cell of twice the area, eV": 0.02, "higher_forms_without_the_electronic_search": {"HSE06": [{"eV_higher": 0.14, "net_spin_moment_mu_B": 0, "new_bonds_angstrom": {"N8–H267": 1.01}, "broken_bonds_angstrom": {"N8–Ga169": 3.14}}], "r²SCAN": [{"eV_higher": 0.15, "net_spin_moment_mu_B": 0, "new_bonds_angstrom": {"N8–H267": 1.01}, "broken_bonds_angstrom": {"N8–Ga169": 3.11}}, {"eV_higher": 1.32, "net_spin_moment_mu_B": 0, "new_bonds_angstrom": {"O251–H267": 1.0}}, {"eV_higher": 1.43, "net_spin_moment_mu_B": 0, "new_bonds_angstrom": {"N13–H267": 1.03}, "broken_bonds_angstrom": {"N13–Ga27": 2.78}}, {"eV_higher": 1.76, "net_spin_moment_mu_B": 0, "new_bonds_angstrom": {"N11–H267": 1.01, "Ga27–H267": 1.93}, "broken_bonds_angstrom": {"N11–Ga27": 2.88}}]}}, {"charge": "0", "formation_energy_eV": {"HSE06": 0.74, "HISS": 0.7, "r²SCAN": 0.7}, "in_HSE06": {"net_spin_moment_mu_B": 1, "atoms": [{"atom": "H267", "bonds_angstrom": {"N8": 1.018}, "iao_charge": 0.32}, {"atom": "Ga169", "bonds_angstrom": {"O171": 1.885, "O170": 1.918, "O172": 1.966}, "bond_angles_degrees": [83.4, 108.4, 113.0], "iao_charge": 0.81, "iao_charge_in_the_clean_stack": 1.15}, {"atom": "N8", "bonds_angstrom": {"H267": 1.018, "Al23": 1.864, "Ga26": 1.91, "Ga20": 1.919}, "bond_angles_degrees": [103.5, 104.2, 104.8, 110.3, 114.7, 117.6], "iao_charge": -0.88, "iao_charge_in_the_clean_stack": -0.94}], "new_bonds_angstrom": {"N8–H267": 1.02}, "broken_bonds_angstrom": {"N8–Ga169": 3.47}, "largest_move_of_a_host_atom_angstrom": {"within 5 Å": 1.2, "beyond": 0.32}, "hirshfeld_spins": {"Ga169": 0.67}, "hyperfine_couplings_MHz": [{"atom": "Ga169", "isotope": "Ga-69", "isotropic": 5374.2, "principal_values": [5289.4, 5290.7, 5542.4]}, {"atom": "O172", "isotope": "O-17", "isotropic": -100.5, "principal_values": [-123.5, -89.1, -89.0]}, {"atom": "O171", "isotope": "O-17", "isotropic": -62.7, "principal_values": [-86.6, -50.9, -50.7]}, {"atom": "O170", "isotope": "O-17", "isotropic": -64.4, "principal_values": [-81.1, -56.1, -56.0]}], "localised_orbitals": [{"eV": 2.37, "spin": "up", "filling": 1.0, "share_on_the_near_atoms": 0.81, "largest_shares": {"Ga169": 0.61}}], "included_correction_for_periodic_images_eV": 0.0, "near_atoms_angstrom": {"H267": [0.0, 0.0, 0.0], "N8": [0.04, 0.0, 1.02], "O170": [-1.6, -0.36, -1.27], "O172": [1.55, -0.43, -1.37], "Al23": [-1.26, 1.23, 1.54], "O251": [0.31, 1.84, -1.42], "Ga26": [1.87, 0.43, 1.39], "Ga20": [-0.32, -1.82, 1.52], "Ga169": [-0.1, -0.93, -2.32], "H176": [-2.01, -2.21, -0.06], "Si209": [-2.82, 0.57, -0.94], "Si206": [-0.96, 2.78, -1.01], "N11": [-0.83, 2.92, 0.77], "N5": [-2.94, 0.7, 0.85], "N13": [2.28, 2.18, 0.57], "Si192": [1.85, 2.35, -1.17], "H173": [0.96, -3.1, -0.13], "O171": [-0.71, -2.66, -1.87]}}, "change of HSE06's formation energy in a cell of twice the area, eV": -0.01, "higher_forms_without_the_electronic_search": {"r²SCAN": [{"eV_higher": 0.07, "net_spin_moment_mu_B": 1, "new_bonds_angstrom": {"N8–H267": 1.02, "O172–Si192": 1.82}, "broken_bonds_angstrom": {"N8–Ga169": 3.59, "Ga169–O172": 2.88}}, {"eV_higher": 2.03, "net_spin_moment_mu_B": 1, "new_bonds_angstrom": {"N11–H267": 1.07, "Ga27–H267": 1.79}, "broken_bonds_angstrom": {"N11–Ga27": 2.85}}, {"eV_higher": 2.13, "net_spin_moment_mu_B": 1}]}}, {"charge": "−1", "formation_energy_eV": {"HSE06": 3.75, "HISS": 4.26, "r²SCAN": 3.18}, "in_HSE06": {"net_spin_moment_mu_B": 0, "atoms": [{"atom": "H267", "bonds_angstrom": {"N8": 1.025}, "iao_charge": 0.33}, {"atom": "N8", "bonds_angstrom": {"H267": 1.025, "Al23": 1.872, "Ga20": 1.912, "Ga26": 1.922}, "bond_angles_degrees": [103.2, 103.9, 107.0, 110.9, 114.5, 115.9], "iao_charge": -0.89, "iao_charge_in_the_clean_stack": -0.94}, {"atom": "Ga169", "bonds_angstrom": {"O170": 2.009, "O171": 2.042}, "bond_angles_degrees": [76.9], "iao_charge": 0.4, "iao_charge_in_the_clean_stack": 1.15}, {"atom": "O172", "bonds_angstrom": {"Si196": 1.607, "Si192": 1.759}, "bond_angles_degrees": [134.9], "iao_charge": -0.9, "iao_charge_in_the_clean_stack": -0.87}], "new_bonds_angstrom": {"N8–H267": 1.03, "O172–Si192": 1.76}, "broken_bonds_angstrom": {"N8–Ga169": 3.92, "Ga169–O172": 3.25}, "largest_move_of_a_host_atom_angstrom": {"within 5 Å": 1.69, "beyond": 0.45}, "localised_orbitals": [{"eV": 2.73, "spin": "both", "filling": 1.0, "share_on_the_near_atoms": 0.8, "largest_shares": {"Ga169": 0.65, "O171": 0.11}}], "included_correction_for_periodic_images_eV": 0.15, "near_atoms_angstrom": {"H267": [-0.04, -0.05, -0.03], "N8": [0.05, -0.05, 0.99], "O170": [-1.67, -0.44, -1.22], "Al23": [-1.24, 1.21, 1.52], "O172": [2.01, 0.24, -1.11], "O251": [0.28, 1.8, -1.47], "Ga26": [1.87, 0.4, 1.4], "Ga20": [-0.34, -1.85, 1.5], "H176": [-2.0, -2.21, -0.07], "Ga169": [-0.5, -1.0, -2.77], "Si192": [1.91, 1.99, -1.17], "Si209": [-2.82, 0.57, -0.92], "Si206": [-0.93, 2.76, -1.03], "N11": [-0.82, 2.9, 0.77], "N5": [-2.94, 0.71, 0.88], "N13": [2.29, 2.14, 0.67], "H173": [0.97, -3.08, -0.13], "O171": [-0.84, -2.76, -1.79], "Si196": [3.2, -0.83, -0.92]}}, "change of HSE06's formation energy in a cell of twice the area, eV": 0.0, "higher_forms_without_the_electronic_search": {"r²SCAN": [{"eV_higher": 0.52, "net_spin_moment_mu_B": 0, "new_bonds_angstrom": {"O170–H267": 1.03, "O172–Si192": 1.76}, "broken_bonds_angstrom": {"N8–Ga169": 4.01, "Ga169–O170": 2.33, "Ga169–O172": 3.11}}, {"eV_higher": 1.01, "net_spin_moment_mu_B": 0, "new_bonds_angstrom": {"Al23–H267": 1.76, "Ga26–H267": 1.83, "Ga27–H267": 1.79}}, {"eV_higher": 1.05, "net_spin_moment_mu_B": 0, "new_bonds_angstrom": {"O172–Si192": 2.16, "O172–H267": 0.99}, "broken_bonds_angstrom": {"N8–Ga169": 4.06, "Ga169–O172": 3.21}}, {"eV_higher": 1.28, "net_spin_moment_mu_B": 0, "new_bonds_angstrom": {"Ga169–H267": 1.55}, "broken_bonds_angstrom": {"N8–Ga169": 3.05}}, {"eV_higher": 1.33, "net_spin_moment_mu_B": 0, "new_bonds_angstrom": {"Si192–H267": 1.48}}, {"eV_higher": 1.7, "net_spin_moment_mu_B": 0, "new_bonds_angstrom": {"Al23–H267": 1.77, "Si179–O246": 1.89, "Si206–H267": 1.51}}, {"eV_higher": 2.59, "net_spin_moment_mu_B": 0, "new_bonds_angstrom": {"Ga27–H267": 1.76, "Si206–H267": 1.63}}]}}], "agreement_of_the_functionals": {"formation_energies_of_one_sign": "3 of 3"}, "run_times": ["r²SCAN relaxation in our DFT code (266 atoms): 43 s on 16 vCPUs (AMD EPYC).", "search of the defect's forms with the learned potential PET-MAD, 2 runs (267 atoms): 456 to 792 s each on 16 vCPUs (Intel Xeon).", "r²SCAN single point with a search for lower states in our DFT code (266 atoms): 146 s on 16 vCPUs (AMD EPYC).", "r²SCAN rough single points on the proposed forms in our DFT code, 5 runs (267 atoms): 104 to 174 s each on 16 vCPUs (AMD EPYC, AMD EPYC 9755).", "r²SCAN relaxation in our DFT code, 26 runs (266 to 267 atoms): 12 to 33 s each on one H100.", "relaxations with a learned potential, and not DFT, 6 runs (267 atoms): 8 to 19 s each on one shared H100.", "r²SCAN single point with a search for lower states in our DFT code, 3 runs (267 atoms): 14 to 21 s each on one H100.", "HSE06 relaxation in our DFT code, 9 runs (266 to 533 atoms): 17 to 93 s each on one H100.", "HSE06 single point with a search for lower states in our DFT code (266 atoms): 35 s on one H200.", "HSE06 single point with a search for lower states in our DFT code, 5 runs (267 atoms): 38 to 51 s each on one H100.", "HISS single point with a search for lower states in our DFT code, 4 runs (266 to 267 atoms): 52 to 73 s each on one H100.", "TASK single point with a search for lower states in our DFT code, 3 runs (267 atoms): 13 to 17 s each on one H100.", "TASK single point with a search for lower states in our DFT code (266 atoms): 122 s on 16 vCPUs (AMD EPYC).", "HSE06 relaxation in our DFT code (532 atoms): 41 s on one H200."]}